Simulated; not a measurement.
{"property": "formation energy and charge levels of a defect in a 2D semiconductor or insulator", "host": "monolayer h-BN (honeycomb)", "formula": "BN", "defect": "La on a site of B", "symbol": "La_B", "series": ["Atoms on a site of B, in monolayer h-BN, with what is put in changing", "Monolayers with La on the site of a cation, with the host changing"], "method": "Plane-wave PAW DFT in our DFT code, on a free-standing monolayer that repeats only in its plane, with no symmetry and no vibrations. r²SCAN+rVV10 made 68 rough relaxations in a cell of 50 sites at one k-point, from different sites, remade bonds, random moves and net spins, and from the lowest neutral shapes among 120 relaxations in a learned potential. The search had no starts from the learned potential PET-MAD. In 3,051 other cases its starts gave a neutral form over 0.1 eV (4% of a typical gap) below the other first starts' in 1.0%, and such a form of another defect in 2.4%. That test covered only neutral states. r²SCAN+rVV10 relaxed the lowest few at each charge in the main cell of 162 sites at Γ, and HSE06, which has no dispersion here, relaxed the lowest few of those, and each charge's shape at the next. r²SCAN+rVV10 also tried HSE06's lowest. rev-vdW-DF2 relaxed only r²SCAN+rVV10's lowest, or failing that HSE06's. Each of these three functionals has its own lattice, which is held. Forces were brought under 0.025 eV/Å. The charges from −2 to +2 were tried. The screened hybrid is a single point on HSE06's structure. It is r²SCAN with a share of exact exchange that follows the sheet's calculated screening, from 18% at short range to 100% at long range. Spin–orbit coupling is only in the values that name it, which are single points with any moment along the normal. Each listed charge's lowest state in the main cell was tested by our DFT code's search for lower electronic states. A charged cell is corrected to a lone defect by our own form of the dielectric-slab correction (after Komsa and others, Phys. Rev. X 4, 031044), with r²SCAN+rVV10's static polarisabilities and the far atoms' potentials. The large cell has 288 sites.", "lab_check_and_known_error": "This kind missed its lab check for levels, sites and ionisation energies, and passed it for the type of doping. The levels were measured by tunnelling in Mo and W dichalcogenides on substrates, while these sheets are free, and are themselves uncertain by 0.1 to 0.35 eV. With spin–orbit shifts added, HSE06's one-electron levels missed 21 measured depths by 0.30 eV on average (14% of the gap, against a mark of 10%), mostly by being shallower, and ordered 87% of clearly different pairs rightly. Its charge transition levels missed 12 by 0.29 eV (15%), the screened hybrid's by 0.27 (14%), and both ordered only 55% rightly. HSE06 had the measured type of doping in 24 of 26 cases, and the site, shape or spin in 10 of 14, some of them measured on thicker crystals, and two hosts' ionisation energies missed by 3% on average. Before doubtful measurements were set aside those were 25 of 29, 10 of 15 and, for three hosts, 6%. No formation energy was checked against a measurement. In r²SCAN+rVV10, and mostly in Mo and W dichalcogenides, a cell about twice as large moved formation energies and levels by 0.02 eV on average (under 1% of the mean energy or gap), though a shallow carrier's can move by 0.2. In that functional VASP repeated 49 formation energies to 0.02 eV on average (0.7% of their mean size), and 99 levels to under 0.01 eV (0.3% of the gap). In 59 cases from across this kind, a search with three times the starts found an HSE06 state that was over 0.1 eV lower (4% of a typical gap) at 10 of 195 charges, by up to 0.85 eV, though at none in a Mo or W dichalcogenide.", "definitions": "A defect counts as named while its guests stay near their sites and no other atom leaves its own by most of a bond. Other defects of the same atoms, such as swaps, weren't searched in full. Charge transition levels are thermodynamic, between the lowest shapes and spins found at each charge, and include the weakly screened energy of charging a sheet in vacuum. Of the band gaps, only the screened hybrid's and G₀W₀'s have that energy too, so a level just beyond another method's edge (a negative depth) can be inside a free sheet's gap. The screened hybrid's depths can be a few tenths of an eV too large, as its gap is mostly wider than G₀W₀'s and lacks spin–orbit coupling. A substrate or a dielectric would narrow the gap, and make donors and acceptors shallower. A carrier spreads over the cell if its mean weight on the outer half of the atoms is over 60% of that on all. A charge that is only such a carrier isn't counted, and a method that doesn't hold a charge has no value for its levels. A defect that is positive at mid-gap acts as a donor, and one that is negative as an acceptor, while a neutral one may still be a deep trap. There two charges are given where a level lies within 0.1 eV, and a neutral defect's spread carrier counts as given up. The screening length is 2π times the in-plane polarisability. One-electron levels are Kohn–Sham eigenvalues above that method's valence band, aligned by the far atoms with no charge correction. They're among the ten bands on either side of the last filled one, less those that spread over the cell. Without spin or spin–orbit coupling each holds two electrons. HSE06's solid reservoirs have r²SCAN+rVV10's cells, which are scaled to its own minimum unless they hold layers, chains or molecules. In a limit that is rich in one of the host's elements, the monolayer sets the other's, and no further compound is considered. A method in which the monolayer is unstable against its elements has no such limits. Heights count from the bent sheet, and nearest atoms are in Å from the defect's middle, with z along the normal. Moments are Hirshfeld's. A small v is a vacancy.", "notes": ["The bottom of this sheet's conduction band is a weakly bound state near the vacuum level, so depths from it are less sure.", "La_B(+1) bends or strains the whole cell, so its energy depends on the cell's size.", "La_B(-1) bends or strains the whole cell, so its energy depends on the cell's size.", "At the charge +2, HSE06 didn't hold a further hole at the defect.", "At the charge -2, HSE06 didn't hold a further electron at the defect."], "host_values": {"lattice_constants_Å": {"HSE06": [2.495], "r²SCAN+rVV10": [2.499], "rev-vdW-DF2": [2.509]}, "bonds_in_HSE06_Å": {"B–N": [1.44]}, "band_gap_eV": {"HSE06": 5.67, "screened hybrid": 7.72, "r²SCAN+rVV10": 5.21, "rev-vdW-DF2": 4.36, "r²SCAN+rVV10 with spin–orbit coupling": 5.21, "G₀W₀ from r²SCAN, on HSE06's structure": 7.34}, "valence_band_from_the_vacuum_eV": {"HSE06": -6.57, "screened hybrid": -7.85, "r²SCAN+rVV10": -6.04, "rev-vdW-DF2": -5.97, "r²SCAN+rVV10 with spin–orbit coupling": -6.04}, "static_screening_length_in_r²SCAN+rVV10_Å": 8.6, "formation_energy_eV_per_formula_unit": {"HSE06": -2.67, "r²SCAN+rVV10": -2.69, "rev-vdW-DF2": -2.55}}, "formation_energy_when_neutral_eV": {"caution": "Some of these results are doubtful; see the notes after them.", "from double-hcp La and α-B": {"HSE06": 2.8, "r²SCAN+rVV10": 2.64, "rev-vdW-DF2": 2.6, "r²SCAN+rVV10 in the large cell": 2.62}, "on the two limits": "They are lower bounds, since a guest's own compounds with the host's elements may form first, which can raise them by several eV.", "B-rich, with La from double-hcp La": {"HSE06": 2.8, "r²SCAN+rVV10": 2.64, "rev-vdW-DF2": 2.6}, "N-rich, with La from double-hcp La": {"HSE06": 0.13, "r²SCAN+rVV10": -0.05, "rev-vdW-DF2": 0.05}, "notes_on_the_results": {"caution": ["The defect bends or strains the whole cell, so its energies depend on the cell's size, and a substrate would change them."]}}, "charge_with_the_Fermi_level_at_mid_gap": {"HSE06": "0", "screened hybrid": "0", "r²SCAN+rVV10": "0", "rev-vdW-DF2": "0"}, "charges_stable_within_the_gap": {"HSE06": [0, -1], "screened hybrid": [1, 0, -1]}, "charge_transition_levels": [{"transition": "(+1/0)", "from_the_vacuum_eV": {"HSE06": -6.87, "screened hybrid": -6.93, "r²SCAN+rVV10": -6.49, "r²SCAN+rVV10 with spin–orbit coupling": -6.49}, "above_the_valence_band_eV": {"HSE06": -0.3, "screened hybrid": 0.92, "r²SCAN+rVV10": -0.45, "r²SCAN+rVV10 with spin–orbit coupling": -0.45}, "below_the_conduction_band_eV": {"HSE06": 5.97, "screened hybrid": 6.8, "r²SCAN+rVV10": 5.66, "r²SCAN+rVV10 with spin–orbit coupling": 5.66}}, {"transition": "(0/-1)", "caution": "Some of these results are doubtful; see the notes after them.", "from_the_vacuum_eV": {"HSE06": -1.43, "screened hybrid": -1.48, "r²SCAN+rVV10": -1.46, "rev-vdW-DF2": -1.7, "r²SCAN+rVV10 with spin–orbit coupling": -1.46, "r²SCAN+rVV10 in the large cell": -1.47}, "above_the_valence_band_eV": {"HSE06": 5.14, "screened hybrid": 6.37, "r²SCAN+rVV10": 4.58, "rev-vdW-DF2": 4.27, "r²SCAN+rVV10 with spin–orbit coupling": 4.58, "r²SCAN+rVV10 in the large cell": 4.57}, "below_the_conduction_band_eV": {"HSE06": 0.53, "screened hybrid": 1.35, "r²SCAN+rVV10": 0.62, "rev-vdW-DF2": 0.09, "r²SCAN+rVV10 with spin–orbit coupling": 0.63, "r²SCAN+rVV10 in the large cell": 0.64}, "notes_on_the_results": {"caution": ["In HSE06, the screened hybrid, r²SCAN+rVV10, rev-vdW-DF2, r²SCAN+rVV10 with spin–orbit coupling and r²SCAN+rVV10 in the large cell electrons reach far into the cell's vacuum, so that state may not be bound."]}}], "agreement_of_the_methods": "HSE06, r²SCAN+rVV10 and rev-vdW-DF2 agree on the sign of the formation energy from the elements, and span 0.20 eV, or 7% of the largest. HSE06, screened hybrid, r²SCAN+rVV10 and rev-vdW-DF2 agree on its charge at mid-gap. From the vacuum, the 3 functionals' (+1/0) levels span 0.44 eV, or 8% of HSE06's gap. From the vacuum, the 4 functionals' (0/-1) levels span 0.27 eV, or 5% of HSE06's gap.", "states": [{"charge": 1, "method": "HSE06", "net_spin_μB": 1, "structure": "One La lies 1.82 Å along the normal and 0.20 Å sideways from a site of B, with 4 N at 2.18 (×2), 2.42 and 3.25 Å and 6 B at 3.02 (×2), 3.23 (×2) and 3.37 (×2) Å. The sheet bends by 0.8 Å across the cell.", "largest_moments_μB": ["N 0.59"], "Bader_charges_e": ["La +2.00"], "one_electron_levels_in_the_gap_eV": {"HSE06": ["3.80: up, empty, 70% on La, 19% on N, 11% on B", "4.14: up, empty, 72% on La, 18% on N, 10% on B", "4.18: up, empty, 79% on La, 15% on N, 7% on B", "4.47: up, empty, 81% on La, 13% on N, 6% on B", "4.61: up, empty, 81% on La, 11% on N, 8% on B", "4.67: up, empty, 81% on La, 11% on N, 8% on B", "5.24: up, empty, 66% on La, 23% on B, 12% on N", "5.39: up, empty, 86% on La, 7% on B, 7% on N", "5.43: up, empty, 60% on La, 20% on B, 20% on N", "5.53: up, empty, 62% on La, 19% on B, 19% on N", "0.72: down, empty, 80% on N, 15% on B", "3.81: down, empty, 71% on La, 18% on N, 11% on B", "4.14: down, empty, 72% on La, 18% on N, 10% on B", "4.24: down, empty, 77% on La, 16% on N, 7% on B", "4.48: down, empty, 81% on La, 13% on N, 5% on B", "4.62: down, empty, 82% on La, 11% on N, 7% on B", "4.66: down, empty, 82% on La, 10% on N, 8% on B", "5.24: down, empty, 66% on La, 23% on B, 12% on N", "5.39: down, empty, 86% on La, 7% on B, 7% on N", "5.44: down, empty, 55% on La, 24% on B, 21% on N"], "r²SCAN+rVV10 with spin–orbit coupling": ["0.09: empty", "3.80 (×2): empty", "3.84 (×2): empty", "3.92 (×2): empty", "4.07 (×2): empty", "4.12 (×4): empty", "4.27 (×2): empty", "4.49 (×2): empty", "4.75 (×2): empty", "4.81: empty"]}, "charge_correction_eV": 1.06, "nearest_atoms": ["La 0.00 -0.10 2.58", "N 0.00 1.71 0.97", "N -1.42 -0.68 1.03", "N 1.42 -0.68 1.04", "B -1.29 2.29 0.59", "B 1.29 2.29 0.59", "B -1.30 -2.07 0.69", "B 1.30 -2.07 0.69", "B 2.56 0.07 0.63", "B -2.56 0.07 0.62", "N 2.51 1.54 0.55", "N -2.51 1.54 0.55", "N 0.00 -2.76 0.72"]}, {"charge": 0, "method": "HSE06", "net_spin_μB": 0, "structure": "One La lies 1.73 Å along the normal from a site of B, with 3 N at 2.21 Å and 6 B at 3.14 Å. The sheet bends by 1.0 Å across the cell.", "Bader_charges_e": ["La +1.93"], "one_electron_levels_in_the_gap_eV": {"HSE06": ["0.16 (×2): filled, 86% on N, 12% on B", "4.42: empty, 76% on La, 15% on N, 9% on B", "5.27 (×2): empty, 66% on La, 21% on N, 13% on B", "5.45: empty, 54% on La, 26% on N, 20% on B", "5.52 (×2): empty, 53% on La, 24% on N, 23% on B"], "r²SCAN+rVV10 with spin–orbit coupling": ["0.18 (×4): filled", "4.03 (×2): empty", "4.35 (×4): empty", "4.53 (×2): empty", "4.60 (×2): empty", "4.64 (×2): empty", "4.75 (×2): empty", "4.93 (×2): empty"]}, "nearest_atoms": ["La 0.00 0.00 2.58", "N 1.42 -0.82 1.12", "N -1.42 -0.82 1.12", "N 0.00 1.65 1.11", "B 2.54 -0.03 0.74", "B 1.24 2.22 0.73", "B -1.25 2.22 0.73", "B 1.30 -2.19 0.74", "B -2.54 -0.03 0.74", "B -1.30 -2.19 0.74", "N 2.50 1.44 0.72", "N -2.50 1.44 0.72", "N 0.00 -2.89 0.72"]}, {"charge": -1, "method": "HSE06", "net_spin_μB": 1, "structure": "One La lies 1.83 Å along the normal from a site of B, with 3 N at 2.27 Å and 6 B at 3.19 Å. The sheet bends by 1.0 Å across the cell.", "largest_moments_μB": ["La 0.88"], "Bader_charges_e": ["La +1.21"], "one_electron_levels_in_the_gap_eV": {"HSE06": ["0.29: up, filled, 86% on N, 11% on B", "0.78 (×2): up, filled, 81% on N, 16% on B", "4.53: up, filled, 79% on La, 12% on N, 9% on B", "0.30: down, filled, 86% on N, 11% on B", "0.78 (×2): down, filled, 81% on N, 16% on B"], "r²SCAN+rVV10 with spin–orbit coupling": ["0.01 (×2): filled", "0.32 (×2): filled", "0.84 (×4): filled", "4.01: filled", "4.65: empty", "4.92: empty", "4.97: empty", "5.17: empty"]}, "charge_correction_eV": 1.07, "nearest_atoms": ["La 0.00 0.00 -2.76", "N -1.42 -0.82 -1.20", "N 0.00 1.65 -1.20", "N 1.43 -0.82 -1.20", "B 1.30 -2.18 -0.81", "B 1.24 2.21 -0.81", "B -2.53 -0.03 -0.81", "B -1.30 -2.17 -0.81", "B -1.24 2.21 -0.81", "B 2.53 -0.03 -0.81", "N 0.00 -2.89 -0.77", "N 2.50 1.44 -0.77", "N -2.50 1.44 -0.77"]}], "run_times": ["r²SCAN+rVV10 single point in our DFT code (50 atoms): 9 s on 4 vCPUs (AMD EPYC).", "r²SCAN+rVV10 rough relaxations of the search, up to eight in turn, in our DFT code, 14 runs (50 atoms): 97 to 2,040 s each on 4 vCPUs (AMD EPYC 9755).", "relaxations with a learned potential, and not DFT (50 atoms): 8 s on one shared H100.", "r²SCAN+rVV10 single point in our DFT code, 5 runs (162 atoms): 28 to 219 s each on 16 vCPUs (AMD EPYC, AMD EPYC 9755, Intel Xeon Platinum 8488C).", "r²SCAN+rVV10 relaxation in our DFT code, 8 runs (162 atoms): 212 to 1,548 s each on 16 vCPUs (AMD EPYC 9755, Intel Xeon 6975P-C).", "HSE06 single point in our DFT code (162 atoms): 16 s on one H200.", "HSE06 relaxation in our DFT code, 8 runs (162 atoms): 15 to 52 s each on one H100.", "HSE06 search for a lower electronic state in our DFT code, 4 runs (162 atoms): 34 to 153 s each on one H100.", "r²SCAN+rVV10 search for a lower electronic state in our DFT code, 3 runs (162 atoms): 142 to 386 s each on 16 vCPUs (AMD EPYC 9755, Intel Xeon 6975P-C).", "screened hybrid single point in our DFT code (162 atoms): 33 s on one H200.", "screened hybrid single point with a search for a lower electronic state in our DFT code, 3 runs (162 atoms): 38 to 98 s each on one H100.", "rev-vdW-DF2 single point in our DFT code (162 atoms): 27 s on 16 vCPUs (AMD EPYC).", "rev-vdW-DF2 relaxation with a search for a lower electronic state in our DFT code, 3 runs (162 atoms): 95 to 583 s each on 16 vCPUs (Intel Xeon 6975P-C, Intel Xeon Platinum 8259CL).", "r²SCAN+rVV10 spin–orbit single point in our DFT code (162 atoms): 14 s on one H200.", "r²SCAN+rVV10 spin–orbit single point with a search for a lower electronic state in our DFT code, 3 runs (162 atoms): 15 to 36 s each on one H100.", "r²SCAN+rVV10 single point in our DFT code (288 atoms): 11 s on one H200.", "r²SCAN+rVV10 relaxation in our DFT code, 3 runs (288 atoms): 17 to 94 s each on one H100."]}